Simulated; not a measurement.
{"formula": "YbMo6Se8", "space_group": "R-3", "property": "surface energy and work function", "of": {"face": "(0 1 -1 2)", "termination": "Se, with half a plane of Se at 0.10 Å and Mo at 0.89 Å beneath it as cut"}, "method": {"name": "r²SCAN on a slab", "program": "dft", "known_error": "In our r²SCAN tests on four faces of Fe and Ni, work functions were 0.25 to 1.0 eV too low, and Fe's mean surface energy matched measurement; other magnets' are untested."}, "notes": ["The slab was started in the crystal's magnetic order, and no other was tried at the face.", "The surface stress is rough: in our test on one face of a metal, it went from 0.8 to 1.9 N/m with the mesh and the thickness.", "The cut isn't flat, but goes round some atoms.", "The slab is bare and stoichiometric. A learned potential (PET-OMat) chose its cut and starting positions, from which r²SCAN relaxed it. A reconstruction may have been missed, and no other thickness was tried.", "The values leave out spin–orbit coupling.", "The remaining notes are on the crystal's structure and ground state.", "r²SCAN binds trivalent Yb too weakly, by about 0.6 eV for each Yb atom beyond its usual error, and divalent YbCl₂ by 0.4, in our tests against measurement. It also puts Yb's filled 4f levels too high, which narrows the gap of a compound of divalent Yb or closes it."], "caution": "The crystal's structure or ground state is in some doubt; see the notes after the results.", "structure": {"cell": {"a": 9.55, "c": 11.864}, "sites": [["Yb", "3a", 0, 0, 0], ["Mo", "18f", 0.0167, 0.1684, 0.4065], ["Se", "6c", 0, 0, 0.2381], ["Se", "18f", 0.0021, 0.6266, 0.749]], "relaxed_in": "r²SCAN", "starting_structure": "a calculated one from the Materials Project", "slab": {"atoms": 45, "thickness_A": 14.5, "surface_cell": {"a": 6.79, "b": 9.55, "gamma": 90.0}}}, "values": {"surface_energy_J_per_m2": 0.54, "work_function_eV": 5.09, "tensile_surface_stress_averaged_over_directions_N_per_m": 0.7, "outer_atoms_move_out_from_slab_middle_A": {"Se": 0.14}}, "ground_state": {"method": "r²SCAN", "program": "dft", "energy_above_hull_meV_per_atom": 0, "magnetic_order": "ferromagnetic", "kind_of_order_is_decided_in_this_method": false}, "notes_on_the_results": {"notes": ["The cut breaks 6.2 Mo–Se (2.76 Å) and 6.2 Yb–Se (2.82 to 3.15 Å) bonds per nm², for the two new faces together.", "The remaining notes are on the crystal's structure and ground state.", "The magnetic order is undecided, since the lowest states are too close to rank with confidence. DFT often gives a metal weak moments that the real one lacks, so this one's may not be real.", "The ground state's Fermi level lies about 0.3 eV below a gap of about 1.2 eV, with 2 holes between them for every 15 atoms."]}, "run_times": {"this_property": ["The learned potential PET-OMat, first guess at the structure, which DFT may not use (15 atoms): 9 s on 4 vCPUs (AMD EPYC).", "The learned potential PET-OMat, screening and relaxations of candidate slabs, 3 runs (at most 96 atoms): from 77 s (1 face) to 4.8 min (15 faces) on 16 vCPUs, summing to 8.0 min.", "r²SCAN relaxation in a fixed cell, 3 runs (spin-polarised, cell with vacuum, 6 steps): from 2.5 min (45 atoms, 24 k-points) to 9.7 min (60 atoms, 18 k-points) on 16 vCPUs, summing to 18 min.", "r²SCAN single point, 6 runs (spin-polarised): from 2.2 min (15 atoms, 672 k-points) to 6.0 min (45 atoms, 48 k-points, cell with vacuum) on 16 vCPUs, summing to 20 min.", "Together these used 12 vCPU-hours.", "These runs were for 3 cuts of its faces together."]}}